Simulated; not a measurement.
{"formula": "YRh2Ir", "space_group": "R-3m", "property": "relaxed structure and formation energy", "method": {"name": "r²SCAN", "program": "dft", "known_error": "On alloys and other crystals with few anions or none in our tests, it missed measured formation enthalpies by 0.05 eV per atom and volumes by 1.5% on average. Its competing phases and elements may have used any of our builds. Put on one zero, their energies agreed within 0.13 meV per atom in nine of ten, but about one magnetic run in fifty ended in another state."}, "notes": ["A learned potential took the relaxation's first steps, and DFT finished it. No distortion of lower symmetry was looked for, except any that an order of spins or orbitals brings, so the crystal may be unstable against one.", "The values with spin–orbit coupling rest on a further run, with no atom moved. All the others leave it out.", "The hull is built from a list of measured and predicted phases of these elements, in the same method. Most of those were relaxed by a learned potential and then loosely by DFT, which in a few left the potential's cell as it was.", "In our tests the cohesive energies of 22 transition metals missed by 0.4 eV per atom on average, and a compound carries its elements' errors in proportion.", "The states at the Fermi level are averaged over about 0.1 eV.", "A label such as Y1 counts that element's sites, in the structure's order.", "The formation energy is relative to hcp Y (ferromagnetic in r²SCAN, unlike the real metal; the moments lower that metal by about 40 meV per Y atom), fcc Rh and fcc Ir.", "Our list of phases has no other structure of this formula, so none was compared."], "values": {"formation_energy_eV_per_atom": -0.581, "energy_above_hull_meV_per_atom": 54, "cohesive_energy_eV_per_atom": 6.11, "band_gap_eV": 0.0, "states_at_fermi_level_per_eV_per_atom": 0.91, "unenhanced_sommerfeld_coefficient_mJ_per_K2_per_mol_of_atoms": 2.15, "density_g_per_cm3": 11.71, "volume_Å3_per_atom": 17.26, "magnetic_order": "none", "formation_energy_with_spin_orbit_eV_per_atom": -0.588, "band_gap_with_spin_orbit_eV": 0.0, "states_at_fermi_level_with_spin_orbit_per_eV_per_atom": 0.88, "dimensions_of_bonding": 3, "is_polar": false, "nearest_neighbours_Å": {"Rh–Rh": 2.6, "Rh–Ir": 2.61, "Y–Rh": 3.01, "Y–Ir": 3.02}, "neighbours": {"Y1": "6 Ir at 3.02 Å, 12 Rh at 3.38 Å and 2 Y at 3.63 Å", "Y2": "9 Rh (6 at 3.01 and 3 at 3.32 Å), 3 Ir at 3.11 Å and 4 Y (3 at 3.36 and 1 at 3.63 Å)", "Rh": "4 Rh (2 at 2.60 and 2 at 2.64 Å), 3 Ir (1 at 2.61, 1 at 2.63 and 1 at 2.68 Å) and 5 Y (2 at 3.01, 1 at 3.32 and 2 at 3.38 Å) [icosahedron]", "Ir1": "6 Rh at 2.68 Å and 6 Y at 3.11 Å [icosahedron]", "Ir2": "6 Rh (3 at 2.61 and 3 at 2.63 Å), 3 Y at 3.02 Å and 3 Ir at 3.02 Å"}, "lowest_mixture_of_other_formulas": [{"formula": "YRh3", "space_group": "P6_3/mmc", "share_of_atoms": 0.5, "formation_energy_eV_per_atom": -0.598, "structure_is_from": "the Materials Project"}, {"formula": "YRhIr2", "space_group": "P6_3/mmc", "share_of_atoms": 0.5, "formation_energy_eV_per_atom": -0.672, "structure_is_by_analogy": true}], "energy_above_that_mixture_meV_per_atom": 54}, "structure": {"cell": {"a": 5.236, "c": 26.167}, "sites": [["Y", "3a", 0, 0, 0], ["Y", "6c", 0, 0, 0.1387], ["Rh", "18h", 0.1655, 0.8345, 0.4152], ["Ir", "3b", 0, 0, 0.5], ["Ir", "6c", 0, 0, 0.3325]], "relaxed_in": "r²SCAN", "before_relaxation": {"source": "a calculated one from the Alexandria database", "space_group": "R-3m", "cell": {"a": 5.274, "c": 26.402}, "sites": [["Y", "3a", 0, 0, 0], ["Y", "6c", 0, 0, 0.139], ["Rh", "18h", 0.1661, 0.8339, 0.4156], ["Ir", "3b", 0, 0, 0.5], ["Ir", "6c", 0, 0, 0.3328]]}}, "notes_on_the_results": {"notes": ["No lower state came from starting with parallel or opposed spins. The first, coarse run had moments, which died in the relaxation."]}, "run_times": {"relaxation_and_ground_state": ["The learned potential PET-MAD, first guess at the structure, which DFT may not use (12 atoms): 9 s on 4 vCPUs (Intel Xeon).", "r²SCAN single point, 16 runs (12 atoms): from 6 s (196 k-points, light settings) to 30 s (196 k-points, spin-polarised, light settings) on 4 vCPUs, summing to 4.3 min.", "r²SCAN single point, 4 runs (spin-polarised, light settings): from 17 s (24 atoms, 98 k-points) to 41 s (12 atoms, 196 k-points) on 16 vCPUs, summing to 2.0 min.", "r²SCAN relaxation, 2 runs (12 atoms, 196 k-points, spin-polarised, 6 steps): 29 to 39 s each on 16 vCPUs (Intel Xeon).", "r²SCAN single point with band energies (12 atoms, 256 k-points, bands at 150 k-points): 13 s on 16 vCPUs (AMD EPYC).", "r²SCAN single point with density of states (12 atoms, 108 k-points, 864-point k-mesh for the density of states): 13 s on 16 vCPUs (AMD EPYC).", "r²SCAN+SOC single point with density of states (12 atoms, 108 k-points, 864-point k-mesh for the density of states): 49 s on 16 vCPUs (AMD EPYC).", "Together these used 89 vCPU-minutes."]}}